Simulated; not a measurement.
{"formula": "Hf2ZnIn", "space_group": "P4/mmm", "property": "plasma frequency and Fermi velocity", "method": {"name": "r²SCAN", "program": "The DFT code and BoltzTraP2 26.3.1", "known_error": "In our tests on 28 metals, its plasma frequencies missed the measured ones by 13% in the median and were mostly too high, most of all in the magnets Fe and FeSn, at 1.7 and 2.6 times the measured."}, "notes": ["BoltzTraP2 interpolated the bands from 576 irreducible k-points. The sums over the Fermi surface are at 300 K, without spin–orbit coupling. The plasma frequency is Drude's, unscreened. All electrons are taken to have one mean free path λ, which isn't calculated. Correlations that make electrons heavier are left out."], "structure": {"cell": {"a": 4.319, "c": 4.203}, "sites": [["Hf", "2e", 0, 0.5, 0.5], ["Zn", "1a", 0, 0, 0], ["In", "1c", 0.5, 0.5, 0]], "relaxed_in": "r²SCAN", "starting_structure": "a calculated one from the Alexandria database"}, "values": {"plasma_frequency_eV": 4.4, "rms_fermi_velocity_1e5_m_per_s": 4.41, "resistivity_times_mean_free_path_1e-16_ohm_m2": 11.9, "lowest_plasma_frequency_eV": 3.35, "highest_plasma_frequency_eV": 4.84, "resistivity_times_mean_free_path_along_best_axis_1e-16_ohm_m2": 10.1, "resistivity_times_mean_free_path_along_worst_axis_1e-16_ohm_m2": 19.1}, "ground_state": {"method": "r²SCAN", "program": "dft", "energy_above_hull_meV_per_atom": 63, "magnetic_order": "none"}, "notes_on_the_results": {"notes": ["The plasma frequency is 4.84 eV in the ab plane and 3.35 along c, with a root mean square of 4.40. On their own k-mesh, these sums have 0.74 states per eV and atom at the Fermi level.", "The resistivity times λ is 10.1 × 10⁻¹⁶ Ω m² in the ab plane and 19.1 along c, with a harmonic mean of 11.9."]}, "run_times": {"this_property": ["r²SCAN single point with band energies, 5 runs (4 atoms, 588 k-points): from 11 s (bands at 576 k-points) to 19 s (bands at 320 k-points) on 4 vCPUs (Intel Xeon), summing to 78 s.", "BoltzTraP2, band interpolation and Boltzmann transport, 3 runs (4 atoms, 4 bands): from 6 s (100 irreducible k-points) to 12 s (576 irreducible k-points) on 4 vCPUs (Intel Xeon), summing to 27 s.", "Together these used 7.0 vCPU-minutes."]}}